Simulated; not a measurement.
{"formula": "Mn3(BO3)2", "space_group": "Pnnm", "property": "refractive index and optical absorption", "method": {"name": "r²SCAN+U by independent particles, moved to HSE06's gap, without excitons, local fields, phonons or spin–orbit coupling", "program": "dft", "known_error": "We have no test on magnets, and in our tests on 54 other crystals with direct gaps over 1.2 eV, it missed the refractive index measured below the gap by 3% on average."}, "notes": ["In a magnet one shift for all transitions is crude, and those within an ion's own shell, which colour many such crystals, are missing.", "The onsets share the error of HSE06's gap. We have no test on such salts of divalent manganese, and in our tests on ten ionic halides without moments, to which it gave 4 to 6 eV, HSE06 was 1.1 to 2.6 eV narrower than the measured band gap.", "The remaining notes are on the crystal's structure and ground state.", "A non-collinear magnetic order, of which none was calculated, may be lower.", "In our tests on oxides of divalent Mn or Ni, the gap in r²SCAN with a U was mostly too narrow, by up to 1.8 eV.", "r²SCAN+U can choose the wrong magnetic order, or give one to a crystal that really has none."], "caution": "The crystal's structure or ground state is in some doubt; see the notes after the results.", "structure": {"cell": {"a": 4.653, "b": 5.694, "c": 8.73}, "sites": [["Mn", "2a", 0, 0, 0], ["Mn", "4f", 0, 0.5, 0.1885], ["B", "4g", 0.4614, 0.2575, 0], ["O", "4g", 0.253, 0.6817, 0], ["O", "8h", 0.1886, 0.7129, 0.3653]], "relaxed_in": "r²SCAN+U (U = 1.7 eV on Mn)", "starting_structure": "a measured one from the Crystallography Open Database"}, "values": {"refractive_index_at_long_wavelengths": 1.79, "electronic_permittivity": 3.22, "refractive_index_at_589_nm": 1.82, "refractive_index_at_589_nm_by_polarisation": {"along a": 1.83, "along b": 1.81, "along c": 1.81}, "birefringence_at_long_wavelengths": 0.017, "birefringence_at_589_nm": 0.017, "abbe_number": 47, "onset_of_direct_absorption_at_1_per_μm_eV": 5.13, "onset_above_band_gap_eV": 0.93, "onset_of_direct_absorption_at_10_per_μm_eV": 5.95, "direct_absorption_at_589_nm_per_μm": 0, "efficiency_of_an_ideal_solar_cell_0.5_μm_thick_by_direct_absorption_percent": 0.0}, "measured": ["Measured: refractive index 1.794 (jimboite, at 589 nm, middle principal value).", "Measured: refractive index 1.821 (at 589 nm, greatest principal value).", "Measured: refractive index 1.821 (jimboite, at 589 nm, greatest principal value).", "Measured: refractive index 1.792 (jimboite, at 589 nm, least principal value).", "Measured: refractive index 1.792 (at 589 nm, least principal value)."], "ground_state": {"method": "r²SCAN+U", "program": "dft", "energy_above_hull_meV_per_atom": 0, "magnetic_order": "antiferromagnetic", "kind_of_order_is_decided_in_this_method": false}, "notes_on_the_results": {"notes": ["Every transition is moved up by 1.02 eV, which makes the least direct gap 4.24 eV, as in HSE06. The band gap in HSE06 is 4.20 eV, and without phonons nothing is absorbed between the two.", "The transition across r²SCAN+U's least direct gap, at Γ, is forbidden or nearly so: its Kane energy 2|p|²/m is under 0.01 eV. The first transition at that point whose mean Kane energy is 1 eV or more lies 2.72 eV higher.", "Direct absorption that is under 1 per μm, but can still matter in a thick piece, begins at the least direct gap of 4.24 eV.", "Some polarisation reaches 1 per μm at 5.05 eV, and at 5.23 eV all of them do, a spread of 0.18 eV. By axis, it is first reached at 5.23 eV along a, 5.05 eV along b and 5.12 eV along c.", "Up to 11 eV, the mean ε₂, smoothed, has a peak of 3.6 at 9.9 eV.", "The remaining notes are on the crystal's structure and ground state.", "The magnetic order is undecided, since the lowest states are too close to rank with confidence.", "The gap depends on the order: in r²SCAN+U and on the same k-points, another state, with a net moment of 5.0 μB per formula unit, has a gap that is 0.17 eV narrower."]}, "run_times": {"this_property": ["HSE06 single point with band energies (22 atoms, 24 k-points, bands at 2 k-points, spin-polarised): 1.9 min on 16 vCPUs (AMD EPYC).", "r²SCAN+U single point with independent-particle optics, 2 runs (22 atoms, 192 k-points, spin-polarised): 89 s (1 k-point for the optics, 62 empty bands) and 15 min (86 empty bands) on 16 vCPUs.", "Together these used 4.8 vCPU-hours."]}}